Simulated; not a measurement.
{"step": "Mo((CH3)3CN)2(CH3NCH2)(N(CH3)2)* → Mo((CH3)3CN)2(N(CH3)2)* + CH3NCH2*", "face": "Mo(110)", "about": "Part of a network of reactions for the thermal atomic layer deposition of Mo on itself. The slab was cut from the crystal at rev-vdW-DF2's lattice (a = 3.149 Å), and is 6.7 Å thick, with its lowest 50% of atoms held. In rev-vdW-DF2's tests of this slab with Cl, CO and an adatom, a finer k-mesh than the energies' moved an energy of adsorption by up to 0.03 eV (1.5%), a wider cell (where the site was the same) by 0.02 eV (0.8%), and more held layers by 0.02 eV (0.9%), where the percentages are of those energies' mean size. ", "method": "Plane-wave PAW DFT in our DFT code. rev-vdW-DF2 made the structures and vibrations, from starts that learned potentials proposed, and r²SCAN+rVV10, optB88-vdW and RPBE are single points on those structures. optB88-vdW is close kin to rev-vdW-DF2, so their agreement shows little, and RPBE has no dispersion, so it binds large fragments too weakly. A star marks what is adsorbed. Each fragment is alone in its cell on a clean face, where a film that grows is crowded and rough. Energies are electronic, with no zero-point energy unless they say so. The slab is Mo100, with its lowest 50 atoms held, in a cell of 1.75 nm² by 25 Å, with a dipole correction. Its k-mesh is 2×2 shifted for structures and 3×3 for energies, which are extrapolated from a Gaussian smearing of 0.2 eV. Each energy had a search for lower electronic states. rev-vdW-DF2's also tested for a magnet, and the other methods have spin only where it found one. Wavenumbers are with the slab held still, so by the reduced mass the stretch of a bond to one of its atoms is too low, by up to about half where that atom is much the lighter. Reactants and products are each at their lowest found, and apart, from runs that aren't among those timed here. Atoms count as bonded within 1.22 times the sum of their covalent radii plus 0.1 Å, and hollows of different stacking aren't told apart.", "search": "The learned potential PET-MAD began 18 scans and 40 guesses with the bonds half made, and refined the lowest, which it also tried at 24 other places. Another learned potential climbed from 32 copies of the lowest tops. DFT tried 2 of the lowest paths, and a lower one may exist. Moves between sites and conformers are taken to be faster than the step. One calculator jumped between all these structures, which is the likely cause of any warning on its trajectory's energy.", "known_errors": ["Against 15 barriers of small molecules on Ru, Rh, Ir and NiAl, derived from measurements (three are those of functionals that match molecular beams, one of them RPBE), the mean absolute error was 0.41 eV (46% of the mean size) in rev-vdW-DF2, 0.50 (55%) in r²SCAN+rVV10, 0.35 (39%) in optB88-vdW and 0.16 (18%) in RPBE. On average rev-vdW-DF2 put the 7 from the gas 0.56 eV (77%) too low, the 5 splittings on the surface 0.29 eV (31%) too low and the 3 recombinations 0.28 eV (22%) too high. In rev-vdW-DF2, 29 differences between them of over 0.2 eV (0.87 on average) were 58% off, and 86% had the right sign. So rev-vdW-DF2 missed our pass mark (0.2 eV and 25%, with differences under 50% off and 85% right in sign). RPBE met it. Trends between faces are barely tested. No measured case had a halogen, a precursor or a large ligand, or was on Mo or a silicide.", "In all 26 whole reactions that were checked against tabulated enthalpies (of metal halides, carbonyls and RuO₄), all four methods put the way from the gaseous precursor to the film too far uphill, by a mean 1.6 to 1.9 eV a molecule (47% to 57% of the mean size). Their spread doesn't show this error, and how it's shared among the steps is unknown.", "A random 162 steps were searched again on PET-MAD alone, about three times as hard and from another seed. In rev-vdW-DF2 its top was over 0.1 eV lower (about 14% of a typical barrier) in 24, and that much higher in 11. Only 10 of the lower ones were converged saddles that lead to the products, and those were at most 0.5 eV lower.", "As a test of the program alone, VASP made r²SCAN+rVV10 single points on the same structures for 1099 steps of smaller fragments without spin. Its barriers differed from our DFT code's by a mean 0.004 eV (0.6% of their mean size), and by at most 0.03."], "outcome": "The top is a saddle that was converged on DFT's forces, with a negative curvature along its mode. DFT relaxations from its two sides gave the structures before and after it. Those could stop at 0.05 eV/Å, so either may be a shelf and no true minimum.", "top_above_the_reactants_eV": {"rev-vdW-DF2": 0.48, "r²SCAN+rVV10": 0.47, "optB88-vdW": 0.51, "RPBE": 0.69, "range": "0.22 eV, 41% of their mean size (0.04 eV without RPBE)"}, "reaction_energy_eV": {"rev-vdW-DF2": -0.96, "r²SCAN+rVV10": -1.1, "optB88-vdW": -0.8, "RPBE": -0.71, "range": "0.39 eV, 44% of their mean size (0.30 eV without RPBE)", "signs": "agree"}, "rates": {"about": "By transition-state theory, at kT/h over the highest in free energy of the top and the two sides, with no tunnelling, diffusion or count of equivalent paths. Where two fragments meet, a constant is per site, and is to be multiplied by both coverages. The adsorbate's atoms vibrate harmonically on a rigid slab, with imaginary modes and those under 50 cm⁻¹ raised to that, which understates the entropy of what is loosely bound.", "°C": [200, 300, 400], "forward": {"rev-vdW-DF2_zero_point_change_to_the_top_eV": 0.01, "rev-vdW-DF2_prefactor_over_the_top_at_300_°C_per_s": "3.0e+12", "log10_rate_constant_per_s": {"rev-vdW-DF2": [7.3, 8.2, 8.8], "r²SCAN+rVV10": [7.4, 8.3, 8.9], "optB88-vdW": [6.9, 7.9, 8.6], "RPBE": [5.1, 6.4, 7.3], "range": [2.3, 1.9, 1.6], "range_without_RPBE": [0.5, 0.4, 0.3]}}, "backward": {"rev-vdW-DF2_zero_point_change_to_the_top_eV": 0.05, "rev-vdW-DF2_prefactor_over_the_top_at_300_°C_per_s": "4.9e+12", "log10_rate_constant_per_s": {"rev-vdW-DF2": [-3.1, -0.4, 1.6], "r²SCAN+rVV10": [-4.5, -1.5, 0.6], "optB88-vdW": [-1.8, 0.7, 2.5], "RPBE": [-2.7, 0.0, 1.9], "range": [2.7, 2.2, 1.9], "range_without_RPBE": [2.7, 2.2, 1.9]}}}, "in_rev-vdW-DF2": {"apart": {"Mo((CH3)3CN)2(CH3NCH2)(N(CH3)2)*": "Mo to 4 Mo; C to 3 Mo; H to 1 Mo; N to 1 Mo (×3)", "Mo((CH3)3CN)2(N(CH3)2)*": "Mo to 4 Mo; N to 2 Mo (×2); N to 1 Mo", "CH3NCH2*": "C to 3 Mo; H to 1 Mo; N to 2 Mo"}, "along_the_path": {"before": {"eV_against_the_top_on_the_structures_mesh": -0.34, "parting_Mo1–N5_Å": 2.19, "bonded": "Mo to 4 Mo; C to 3 Mo; N to 1 Mo (×4)"}, "top": {"eV_against_the_top_on_the_structures_mesh": 0.0, "parting_Mo1–N5_Å": 2.76, "bonded": "Mo to 4 Mo; C to 2 Mo; H to 1 Mo; N to 2 Mo; N to 1 Mo (×3)"}, "after": {"eV_against_the_top_on_the_structures_mesh": -0.06, "parting_Mo1–N5_Å": 3.24, "bonded": "Mo to 4 Mo; C to 2 Mo; H to 1 Mo; N to 3 Mo; N to 1 Mo (×3)"}}, "at_the_top": {"bonds_to_the_slab_Å": {"Mo1–Mo(s)": [2.65, 2.67, 2.78, 2.87], "C2–Mo(s)": [2.23, 2.37], "H3–Mo(s)": [2.08], "N5–Mo(s)": [2.21, 2.54], "N23–Mo(s)": [2.01], "N37–Mo(s)": [2.01], "N42–Mo(s)": [2.19]}, "own_bonds_Å": {"C2–N5": 1.45, "N5–C6": 1.47, "C10–C14": 1.54, "C14–C15": 1.54, "C14–C19": 1.54, "Mo1–N23": 2.02, "C14–N23": 1.48, "C24–C28": 1.54, "C28–C29": 1.54, "C28–C33": 1.54, "Mo1–N37": 2.03, "C28–N37": 1.49, "Mo1–N42": 2.15, "C38–N42": 1.47, "N42–C43": 1.46}, "bader_charge_e": -1.95, "bader_charges_e": {"Mo1": 1.13, "C2": -0.09, "N5": -1.12, "C6": 0.3, "C10": 0.02, "C14": 0.36, "C15": 0.01, "C19": 0.01, "N23": -1.14, "C24": 0.02, "C28": 0.35, "C29": 0.01, "C33": 0.02, "N37": -1.13, "C38": 0.26, "N42": -1.09, "C43": 0.29}, "work_function_eV": {"clean": 4.84, "with_it": 3.57}, "d_band_centre_of_the_bonded_atoms_when_clean_eV": -0.2, "largest_move_of_a_slab_atom_Å": 0.38, "wavenumbers_cm-1": "134i 58 66 75 79 86 90 102 110 129 141 170 182 184 190 193 200 206 216 222 227 235 240 255 259 266 278 284 292 298 306 313 319 346 359 367 382 401 412 432 483 493 496 510 521 525 531 551 558 763 769 872 876 887 888 891 900 911 920 926 939 982 994 996 998 999 1002 1049 1071 1087 1098 1106 1114 1133 1148 1164 1168 1171 1179 1181 1191 1307 1326 1329 1330 1348 1353 1359 1366 1368 1390 1390 1395 1404 1405 1409 1411 1417 1420 1421 1427 1430 1436 1439 1441 1449 1457 1461 1470 2567 2756 2799 2809 2853 2865 2867 2874 2888 2906 2909 2910 2913 2929 2937 2940 2970 2978 2979 2985 2986 3000 3002 3009 3010 3024 3034 3043 3067", "structure_Å": "Mo1 0.00 0.00 2.12; C2 -2.79 -2.41 1.80; H3 -3.22 -1.38 2.01; H4 -3.21 -3.05 2.60; N5 -1.34 -2.39 1.77; C6 -0.74 -3.16 2.88; H7 0.29 -3.42 2.63; H8 -1.31 -4.10 3.04; H9 -0.74 -2.59 3.82; C10 -3.74 0.49 3.73; H11 -3.53 -0.59 3.82; H12 -4.30 0.80 4.63; H13 -4.39 0.65 2.85; C14 -2.45 1.31 3.61; C15 -1.53 0.93 4.79; H16 -2.02 1.12 5.75; H17 -0.59 1.50 4.76; H18 -1.29 -0.15 4.75; C19 -2.84 2.79 3.69; H20 -3.44 2.98 4.60; H21 -1.97 3.46 3.73; H22 -3.45 3.07 2.82; N23 -1.75 0.99 2.35; C24 1.90 -1.08 4.78; H25 0.87 -1.43 4.93; H26 2.49 -1.42 5.65; H27 1.90 0.02 4.79; C28 2.48 -1.63 3.47; C29 3.95 -1.19 3.33; H30 4.54 -1.58 4.18; H31 4.40 -1.66 2.42; H32 4.10 -0.11 3.29; C33 2.52 -3.17 3.57; H34 1.61 -3.60 3.98; H35 2.71 -3.63 2.57; H36 3.36 -3.48 4.22; N37 1.66 -1.15 2.33; C38 0.49 3.09 2.69; H39 -0.55 3.17 2.33; H40 0.47 3.15 3.80; H41 1.09 3.96 2.34; N42 1.11 1.85 2.21; C43 2.49 1.86 2.69; H44 3.06 1.02 2.23; H45 2.98 2.82 2.43; H46 2.56 1.74 3.79; Mo(s) -0.94 -1.20 -0.04; Mo(s) -1.88 1.27 0.36; Mo(s) 1.76 -1.18 0.32; Mo(s) 0.88 1.45 0.06; Mo(s) -2.82 -3.74 0.01; Mo(s) -3.76 -1.20 0.01; Mo(s) -0.09 -3.74 0.02"}}, "notes": ["Whatever has over nine atoms other than H is in a wider cell than the rest. Each energy is taken against its own cell's clean slab."], "run_times": ["a search for a fragment's poses with the learned potential PET-MAD (146 atoms): 583 s on 16 vCPUs (AMD EPYC).", "a search for a step's saddles with the learned potential PET-MAD (146 atoms): 1,553 s on 16 vCPUs (AMD EPYC).", "rev-vdW-DF2 search for a saddle and its ends in our DFT code, with the learned potential PET-MAD choosing the steps (146 atoms): 1,222 s on 16 vCPUs (AMD EPYC).", "rev-vdW-DF2 relaxation of a slab in our DFT code (100 atoms): 112 s on 16 vCPUs (AMD EPYC).", "rev-vdW-DF2 single point on a slab in our DFT code, with a search for lower electronic states, 3 runs (100 to 146 atoms): 64 to 610 s each on 16 vCPUs (AMD EPYC).", "r²SCAN+rVV10 single point on a slab in our DFT code, with a search for lower electronic states, 2 runs (100 to 146 atoms): 253 to 308 s each on 16 vCPUs (AMD EPYC).", "optB88-vdW single point on a slab in our DFT code, with a search for lower electronic states, 2 runs (100 to 146 atoms): 78 to 124 s each on 16 vCPUs (AMD EPYC).", "RPBE single point on a slab in our DFT code, with a search for lower electronic states, 2 runs (100 to 146 atoms): 63 to 75 s each on 16 vCPUs (AMD EPYC).", "searches for saddles and their ends with a learned potential, and not DFT (146 atoms): 20 s on one shared H100.", "rev-vdW-DF2 force constants of an adsorbate by finite differences in our DFT code, 8 runs (146 atoms): 1,004 to 2,086 s each on 16 vCPUs (AMD EPYC)."]}